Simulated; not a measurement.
{"formula": "LiAcHf2N4", "space_group": "Cmcm", "property": "spin–orbit splittings at the band edges", "method": {"name": "r²SCAN with spin–orbit coupling", "program": "dft", "known_error": "In our tests on 11 semiconductors with no atom heavier than tellurium, r²SCAN's split-off energies were typically 5% under the measured ones (in Carrier and Wei, arXiv:cond-mat/0403409), while its gaps are usually too narrow, and its spin splittings have had only one test against measurement (Sakano et al., arXiv:1205.3005)."}, "notes": ["The bands, and so the gap, were made self-consistent with spin–orbit coupling, with no atom moved.", "The crystal has an inversion, which with time reversal keeps every level twofold, so no band's spins are split.", "Coordinates of k are in the reciprocal axes of the conventional cell."], "caution": "The crystal's structure or ground state is in some doubt; see the notes after the results.", "structure": {"cell": {"a": 3.335, "b": 10.957, "c": 11.166}, "sites": [["Li", "4c", 0, 0.1657, 0.25], ["Ac", "4c", 0, 0.8964, 0.25], ["Hf", "8f", 0, 0.3643, 0.5573], ["N", "4a", 0, 0, 0], ["N", "4c", 0, 0.5743, 0.25], ["N", "8f", 0, 0.2595, 0.1055]], "relaxed_in": "r²SCAN", "starting_structure": "a calculated one from the Alexandria database"}, "values": {"r²SCAN_gap_without_the_coupling_eV": 0.41, "r²SCAN_gap_with_the_coupling_eV": 0.4, "valence_top_at": "Γ", "conduction_bottom_at": "zone-boundary point k = (0, 1, 0)", "valence_spin_splitting_meV": 0, "valence_spin_splitting_coefficient_α_eV_Å": 0, "conduction_spin_splitting_meV": 0, "conduction_spin_splitting_coefficient_α_eV_Å": 0}, "ground_state": {"method": "r²SCAN", "program": "dft", "energy_above_hull_meV_per_atom": 0, "magnetic_order": "none"}, "notes_on_the_results": {"notes": ["Without the coupling, neither edge is a threefold level that lies clear of the other bands, so no split-off energy is given.", "The remaining notes are on the crystal's structure and ground state.", "In r²SCAN, a gap as narrow as this crystal's is often half the real one, or less."]}, "run_times": {"this_property": ["r²SCAN+SOC single point with band energies (16 atoms, 80 k-points, with a search for the band edges over many further k-points): 6.0 min on 16 vCPUs (Intel Xeon)."]}}